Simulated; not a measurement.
{"formula": "Mg2Zn2Ga", "space_group": "Immm", "property": "plasma frequency and Fermi velocity", "method": {"name": "r²SCAN", "program": "The DFT code and BoltzTraP2 26.3.1", "known_error": "In our tests on 28 metals, its plasma frequencies missed the measured ones by 13% in the median and were mostly too high, most of all in the magnets Fe and FeSn, at 1.7 and 2.6 times the measured."}, "notes": ["BoltzTraP2 interpolated the bands from 369 irreducible k-points. The sums over the Fermi surface are at 300 K, without spin–orbit coupling. The plasma frequency is Drude's, unscreened. All electrons are taken to have one mean free path λ, which isn't calculated. Correlations that make electrons heavier are left out."], "structure": {"cell": {"a": 4.176, "b": 5.11, "c": 8.387}, "sites": [["Mg", "4i", 0, 0, 0.3024], ["Zn", "4g", 0, 0.2645, 0], ["Ga", "2b", 0, 0.5, 0.5]], "relaxed_in": "r²SCAN", "starting_structure": "a calculated one from the Alexandria database"}, "values": {"plasma_frequency_eV": 6.52, "rms_fermi_velocity_1e5_m_per_s": 10.9, "resistivity_times_mean_free_path_1e-16_ohm_m2": 13.5, "lowest_plasma_frequency_eV": 6.45, "highest_plasma_frequency_eV": 6.66, "resistivity_times_mean_free_path_along_best_axis_1e-16_ohm_m2": 13.1, "resistivity_times_mean_free_path_along_worst_axis_1e-16_ohm_m2": 13.9}, "ground_state": {"method": "r²SCAN", "program": "dft", "energy_above_hull_meV_per_atom": 63, "magnetic_order": "none"}, "notes_on_the_results": {"notes": ["The plasma frequency is 6.66 eV along a, 6.46 along b and 6.45 along c, with a root mean square of 6.52. On their own k-mesh, these sums have 0.25 states per eV and atom at the Fermi level.", "The resistivity times λ is 13.1 × 10⁻¹⁶ Ω m² along a, 13.5 along b and 13.9 along c, with a harmonic mean of 13.5."]}, "run_times": {"this_property": ["r²SCAN single point with band energies, 3 runs (5 atoms, 576 k-points): from 11 s (bands at 152 k-points) to 17 s (bands at 320 k-points) on 4 vCPUs (AMD EPYC), summing to 41 s.", "BoltzTraP2, band interpolation and Boltzmann transport, 2 runs (5 atoms): 7 s (4 bands, 152 irreducible k-points) and 7 s (5 bands, 369 irreducible k-points) on 4 vCPUs (AMD EPYC).", "Together these used 3.7 vCPU-minutes."]}}